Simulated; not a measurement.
{"material": "amorphous SiO₂/largely crystalline HfO₂ with an oxide layer of 75% Nb and 25% Be", "family": "dipole layers between amorphous silica and largely crystalline hafnia", "design": {"dopant": "Nb", "codopant": "Be", "share": 25}, "added_cations_1e14_per_cm2": {"Be": 1.81, "Nb": 5.44}, "method": "Learned potentials made this structure. NEP89 quenched the two films, and PET-MAD relaxed them, and then, with every mass set to 25 u, melted the middle of the stack at 5000 K, held it at 3200 K for 4.5 ps, cooled it to 1400 K in 9 ps and then to 100 K, and relaxed it. r²SCAN at 500 eV (PAW, Γ point, dipole correction) then relaxed it for up to 12 steps, towards 0.12 eV/Å. Atoms tagged 0 stayed where the potentials put them, and those tagged 2 moved as one body. The undoped stacks' and crystalline oxides' values were calculated beforehand in the DFT code, with the same PAW files. A threshold shift is the vacuum step of a blank, which is the same stack with a layer of HfO₂, less this stack's.", "check_against_measurements": "This method missed its check: for six elements, differences between mean shifts were 0.32 V off, where 0.25 was allowed and predicting no change gives 0.44. That supports a large change's direction, and not its size. The other quantities are unchecked. No measured shift was compared for Be. No measured shift was compared for Nb.", "limits": "There is no silicon channel, gate metal or fixed charge, and the layer was put at the interface by hand. The potentials have no explicit long-range electrostatics. PET-MAD's energies favour large dipoles more than r²SCAN's do, so it probably exaggerates differences between layers. The slab's free faces can set its gap. The melt's height is fixed by an assumed volume for each oxide, which the added thickness mostly repeats.", "note": "This is one small glass. Its step scatters from glass to glass by 0.6 to 1.2 V, depending on the layer, so only the mean of many is a prediction. A state's shares are as the DFT code divides it among the atoms, and another division would give other shares.", "zero_of_the_shifts": "The blank only adds HfO₂ to HfO₂, which should shift nothing, yet its vacuum step lies 0.26 ± 0.05 V from that of the stack with no layer, for an unknown cause. So the zero of these shifts is unsure by about that much, and those from the blank were mostly more negative than the measured ones. This layer's mean shift is negative from the blank and positive from the stack with no layer, so the calculation doesn't show which way it moves a threshold.", "threshold_shift_of_all_cells_V": {"mean": -0.161, "standard_error": 0.064, "cells": 128, "mean_from_the_stack_with_no_layer": 0.104}, "r2SCAN": {"vacuum_step_hafnia_less_silica_eV": -1.956, "slab_gap_eV": 3.576, "highest_filled_state_shares": {"Si": 0.01, "O": 0.93, "Hf": 0.03, "Be": 0.01, "Nb": 0.01}, "lowest_empty_state_shares": {"Si": 0.0, "O": 0.31, "Hf": 0.09, "Be": 0.0, "Nb": 0.6}, "threshold_shift_V": -0.446, "largest_force_left_eV_per_angstrom": 0.092, "dopants": {"Be": {"effective_coordination_number": 2.92, "oxygen_bond_angstrom": 1.533, "share_of_its_oxygens_on_Si": 0.4, "share_of_its_oxygens_on_Hf": 0.4}, "Nb": {"effective_coordination_number": 4.75, "oxygen_bond_angstrom": 1.932, "share_of_its_oxygens_on_Si": 0.11, "share_of_its_oxygens_on_Hf": 0.75}}, "Si_O_Si_bridges": 45, "oxygens_on_one_Si": 6, "O_O_bonds": 0}, "structure_from_the_learned_potentials": {"cell_angstrom": [10.5, 10.5, 29.0], "elements": "Si O O O O O Si Si Si O O Si O O O O Si O Si O O Si Si O O O Si O O Si O O Si Si O Si O Si O O Si Si Si O O O O O Si O O O O O O O O O Si O O O Si O Si O Si O O O Si O Hf Hf Hf O O O O O O O O O O O O Hf Hf Hf O O Hf Hf Hf O Hf Hf O Hf Hf O O O O O Hf O O O Hf Hf O Hf O O O Hf O Hf O O O O O O O O Hf O O O O O O Hf Hf Hf O Hf O O O O O O O O Be O Nb O O Nb O O O Be O O O O O O Nb Nb Nb Nb O", "tags": "1110001011101001010110000001010001111000110010010101001010110110100101012222112221122111111211222121212111221111211122122111122222122121222111221111111111111111111111111", "positions_angstrom": [[9.683, 5.005, 11.217], [9.131, 5.154, 9.702], [4.512, 10.251, 9.81], [1.648, 9.165, 5.507], [3.771, 7.743, 5.129], [7.476, 1.032, 5.77], [4.17, 2.845, 12.365], [8.667, 5.42, 8.183], [8.351, 0.993, 10.475], [1.186, 0.93, 13.23], [5.953, 4.47, 10.301], [5.131, 8.196, 5.916], [1.264, 9.068, 14.235], [7.151, 5.95, 8.063], [3.136, 3.356, 7.072], [5.995, 6.534, 11.757], [9.757, 3.975, 6.16], [9.103, 3.746, 11.978], [4.71, 3.02, 7.044], [5.105, 2.198, 11.196], [2.019, 4.25, 9.261], [0.182, 9.459, 6.123], [2.316, 7.725, 5.825], [6.136, 0.165, 7.792], [9.752, 8.157, 5.785], [8.655, 4.036, 7.349], [6.038, 0.501, 6.232], [2.42, 9.592, 11.654], [9.465, 2.635, 5.355], [2.249, 4.543, 10.84], [4.958, 1.707, 6.106], [1.26, 6.576, 5.406], [10.224, 6.617, 5.97], [3.725, 9.157, 10.778], [4.044, 1.921, 13.632], [5.958, 2.879, 9.985], [9.142, 6.377, 11.975], [5.891, 5.716, 7.074], [1.317, 1.88, 8.374], [0.708, 3.971, 6.878], [5.995, 9.866, 9.191], [5.088, 5.265, 11.405], [0.189, 0.71, 8.532], [9.818, 6.382, 7.542], [7.368, 10.359, 9.901], [0.458, 9.828, 7.698], [9.933, 0.17, 5.407], [7.503, 2.338, 10.051], [9.016, 1.282, 6.123], [2.715, 3.232, 11.696], [6.062, 6.858, 5.9], [9.937, 0.762, 10.002], [9.345, 1.273, 7.744], [4.539, 5.926, 7.966], [3.435, 7.906, 9.733], [2.402, 7.455, 7.435], [10.35, 9.366, 12.058], [9.585, 5.311, 5.232], [1.234, 9.906, 12.781], [3.547, 5.544, 10.937], [4.741, 8.423, 7.486], [4.888, 8.794, 11.87], [8.798, 9.577, 12.53], [5.104, 2.772, 8.588], [6.228, 8.066, 11.3], [5.697, 9.625, 5.409], [1.774, 3.389, 7.943], [0.821, 5.116, 11.318], [5.662, 4.224, 6.474], [2.1, 2.807, 15.278], [3.788, 7.325, 8.242], [6.196, 8.274, 9.671], [4.392, 4.502, 23.431], [7.892, 9.754, 23.45], [6.141, 1.837, 22.335], [7.892, 0.722, 22.057], [4.696, 4.966, 18.78], [0.778, 9.85, 18.267], [6.143, 8.46, 23.819], [4.393, 3.248, 21.847], [7.895, 8.503, 21.864], [2.777, 7.292, 20.204], [7.817, 7.416, 18.206], [6.139, 5.649, 23.864], [6.138, 0.403, 23.871], [8.771, 10.168, 18.929], [6.158, 9.863, 19.979], [4.277, 3.182, 19.587], [4.161, 5.698, 15.17], [7.084, 4.388, 15.588], [6.094, 7.308, 20.163], [4.392, 0.721, 22.049], [0.785, 3.339, 19.756], [3.93, 1.948, 15.634], [4.391, 9.756, 23.446], [0.891, 0.722, 22.05], [0.891, 4.503, 23.437], [7.956, 3.232, 19.676], [4.394, 8.501, 21.863], [7.747, 8.705, 19.805], [7.89, 4.501, 23.435], [9.771, 4.586, 19.367], [2.642, 0.406, 23.867], [4.554, 7.468, 18.126], [2.515, 0.247, 16.329], [4.339, 7.704, 15.183], [2.643, 7.091, 22.344], [9.638, 3.21, 23.81], [2.5, 5.394, 14.068], [4.903, 4.326, 12.75], [9.612, 6.155, 17.956], [2.942, 6.108, 18.427], [9.645, 8.462, 23.82], [4.519, 8.802, 19.77], [9.63, 2.065, 20.24], [2.627, 1.992, 20.174], [7.892, 5.977, 22.051], [9.641, 1.84, 22.339], [9.644, 7.637, 20.164], [9.643, 7.093, 22.345], [2.643, 5.65, 23.864], [2.652, 9.796, 19.98], [0.831, 1.986, 18.213], [0.993, 6.78, 18.535], [5.114, 3.683, 15.511], [2.643, 3.21, 23.802], [0.887, 3.249, 21.853], [9.643, 0.405, 23.871], [2.642, 1.839, 22.333], [7.891, 3.25, 21.85], [3.87, 2.193, 17.842], [9.641, 5.65, 23.865], [0.893, 5.974, 22.051], [2.408, 4.47, 19.502], [0.892, 8.5, 21.863], [1.042, 8.415, 19.749], [0.892, 9.756, 23.446], [6.142, 7.092, 22.343], [6.14, 3.208, 23.804], [2.518, 0.646, 18.459], [7.07, 4.984, 19.599], [8.337, 2.251, 17.902], [4.393, 5.975, 22.046], [2.642, 8.462, 23.817], [0.164, 3.345, 14.041], [0.163, 4.925, 16.702], [8.854, 8.858, 14.021], [7.472, 6.015, 14.413], [1.182, 2.154, 14.084], [4.871, 0.108, 15.495], [0.71, 9.151, 16.084], [2.811, 5.328, 16.55], [9.983, 0.256, 16.234], [8.928, 6.912, 13.737], [8.102, 3.236, 14.492], [2.261, 8.268, 16.748], [10.368, 6.052, 14.386], [9.192, 3.33, 13.44], [6.108, 2.399, 20.081], [7.629, 8.568, 11.939], [7.968, 5.037, 17.261], [5.765, 5.912, 16.501], [10.059, 7.814, 16.528], [8.412, 0.603, 12.094], [9.658, 0.934, 17.935], [6.309, 6.131, 18.334], [3.978, 9.206, 16.31], [1.157, 4.606, 15.15], [4.251, 9.972, 18.063]]}, "structure_after_r2SCAN": {"cell_angstrom": [10.5, 10.5, 29.0], "elements": "Si O O O O O Si Si Si O O Si O O O O Si O Si O O Si Si O O O Si O O Si O O Si Si O Si O Si O O Si Si Si O O O O O Si O O O O O O O O O Si O O O Si O Si O Si O O O Si O Hf Hf Hf O O O O O O O O O O O O Hf Hf Hf O O Hf Hf Hf O Hf Hf O Hf Hf O O O O O Hf O O O Hf Hf O Hf O O O Hf O Hf O O O O O O O O Hf O O O O O O Hf Hf Hf O Hf O O O O O O O O Be O Nb O O Nb O O O Be O O O O O O Nb Nb Nb Nb O", "tags": "1110001011101001010110000001010001111000110010010101001010110110100101012222112221122111111211222121212111221111211122122111122222122121222111221111111111111111111111111", "positions_angstrom": [[9.791, 4.998, 11.174], [9.173, 5.167, 9.69], [4.54, 10.218, 9.791], [1.648, 9.165, 5.507], [3.771, 7.743, 5.129], [7.476, 1.032, 5.77], [4.228, 2.753, 12.244], [8.667, 5.42, 8.183], [8.392, 0.946, 10.488], [1.24, 0.747, 13.182], [6.064, 4.433, 10.273], [5.131, 8.196, 5.916], [1.389, 8.815, 14.031], [7.151, 5.95, 8.063], [3.136, 3.356, 7.072], [6.049, 6.492, 11.74], [9.757, 3.975, 6.16], [9.29, 3.675, 11.881], [4.71, 3.02, 7.044], [5.201, 2.147, 11.112], [2.034, 4.269, 9.237], [0.182, 9.459, 6.123], [2.316, 7.725, 5.825], [6.136, 0.165, 7.792], [9.752, 8.157, 5.785], [8.655, 4.036, 7.349], [6.038, 0.501, 6.232], [2.446, 9.533, 11.54], [9.465, 2.635, 5.355], [2.319, 4.539, 10.804], [4.958, 1.707, 6.106], [1.26, 6.576, 5.406], [10.224, 6.617, 5.97], [3.776, 9.112, 10.744], [4.1, 1.733, 13.425], [6.047, 2.85, 9.923], [9.239, 6.337, 11.982], [5.891, 5.716, 7.074], [1.317, 1.88, 8.374], [0.708, 3.971, 6.878], [6.025, 9.847, 9.179], [5.174, 5.22, 11.35], [0.189, 0.71, 8.532], [9.818, 6.382, 7.542], [7.393, 10.342, 9.888], [0.458, 9.828, 7.698], [9.933, 0.17, 5.407], [7.584, 2.307, 10.024], [9.016, 1.282, 6.123], [2.786, 3.191, 11.602], [6.062, 6.858, 5.9], [9.969, 0.728, 10.003], [9.345, 1.273, 7.744], [4.539, 5.926, 7.966], [3.464, 7.853, 9.738], [2.402, 7.455, 7.435], [10.376, 9.255, 11.953], [9.585, 5.311, 5.232], [1.27, 9.758, 12.658], [3.644, 5.499, 10.888], [4.741, 8.423, 7.486], [4.926, 8.746, 11.845], [8.848, 9.466, 12.491], [5.104, 2.772, 8.588], [6.268, 8.026, 11.271], [5.697, 9.625, 5.409], [1.774, 3.389, 7.943], [0.922, 5.163, 11.293], [5.662, 4.224, 6.474], [2.318, 2.562, 15.17], [3.788, 7.325, 8.242], [6.223, 8.249, 9.642], [4.666, 4.202, 23.131], [8.166, 9.454, 23.149], [6.416, 1.537, 22.034], [8.166, 0.422, 21.757], [4.946, 4.746, 18.623], [1.044, 9.577, 18.018], [6.417, 8.16, 23.518], [4.667, 2.948, 21.546], [8.169, 8.203, 21.564], [3.076, 7.014, 19.907], [8.024, 7.187, 17.906], [6.414, 5.349, 23.564], [6.412, 0.103, 23.57], [9.061, 9.904, 18.708], [6.419, 9.584, 19.694], [4.532, 2.918, 19.305], [4.469, 5.361, 14.831], [7.368, 4.015, 15.425], [6.348, 7.025, 19.877], [4.666, 0.421, 21.749], [1.054, 3.069, 19.462], [4.162, 1.641, 15.415], [4.665, 9.456, 23.146], [1.165, 0.422, 21.75], [1.166, 4.203, 23.137], [8.217, 2.959, 19.395], [4.668, 8.201, 21.563], [8.001, 8.446, 19.513], [8.164, 4.201, 23.135], [10.015, 4.307, 19.171], [2.916, 0.106, 23.567], [4.831, 7.23, 17.802], [2.741, -0.082, 16.091], [4.638, 7.364, 14.94], [2.917, 6.791, 22.044], [9.912, 2.91, 23.51], [2.692, 5.246, 13.888], [4.974, 4.25, 12.704], [9.86, 5.929, 17.814], [3.214, 5.834, 18.107], [9.919, 8.162, 23.52], [4.778, 8.523, 19.482], [9.897, 1.757, 19.922], [2.896, 1.714, 19.895], [8.166, 5.677, 21.751], [9.915, 1.54, 22.038], [9.9, 7.307, 19.823], [9.917, 6.793, 22.045], [2.918, 5.35, 23.564], [2.913, 9.518, 19.727], [1.098, 1.716, 17.933], [1.281, 6.502, 18.293], [5.42, 3.287, 15.268], [2.917, 2.91, 23.502], [1.161, 2.949, 21.552], [9.917, 0.105, 23.571], [2.916, 1.539, 22.033], [8.165, 2.95, 21.549], [4.133, 1.911, 17.581], [9.916, 5.35, 23.564], [1.167, 5.674, 21.75], [2.658, 4.185, 19.173], [1.166, 8.2, 21.563], [1.327, 8.135, 19.466], [1.166, 9.456, 23.145], [6.416, 6.792, 22.043], [6.415, 2.908, 23.504], [2.783, 0.36, 18.194], [7.336, 4.706, 19.353], [8.568, 1.996, 17.598], [4.667, 5.675, 21.746], [2.916, 8.162, 23.517], [0.438, 3.194, 13.872], [0.456, 4.699, 16.583], [8.94, 8.713, 13.963], [7.688, 5.703, 14.311], [1.37, 1.963, 14.013], [5.077, -0.217, 15.234], [0.952, 8.904, 15.892], [3.152, 4.974, 16.285], [10.246, 0.011, 16.017], [9.121, 6.742, 13.777], [8.417, 2.901, 14.341], [2.522, 7.948, 16.498], [10.579, 5.838, 14.306], [9.475, 3.143, 13.29], [6.373, 2.131, 19.783], [7.662, 8.528, 11.873], [8.247, 4.798, 17.061], [5.968, 5.497, 16.303], [10.275, 7.58, 16.342], [8.47, 0.518, 12.095], [9.906, 0.7, 17.706], [6.576, 5.844, 18.077], [4.245, 8.854, 16.076], [1.436, 4.403, 15.02], [4.508, 9.713, 17.808]]}, "run_times": ["melt and quench of 2 cells with the learned potential PET-MAD, 64 runs (169 atoms): 3,645 to 6,798 s each on 4 vCPUs (AMD EPYC).", "r²SCAN relaxation, 128 runs (169 atoms): 113 to 1,267 s each on 16 vCPUs (AMD EPYC, Intel Xeon).", "HSE06 single point, 4 runs (169 atoms): 490 to 841 s each on 16 vCPUs (AMD EPYC, Intel Xeon)."]}